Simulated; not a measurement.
{"formula": "CrB2O6", "space_group": "Ibam", "property": "relaxed structure and formation energy", "method": {"name": "r²SCAN", "program": "dft", "known_error": "On oxides and halides in our tests, it missed measured formation enthalpies by 0.07 eV per atom and volumes by 1% on average. Its competing phases and elements may have used one too. Put on one zero, their energies agreed within 0.13 meV per atom in nine of ten, but about one magnetic run in fifty ended in another state."}, "notes": ["A learned potential took the relaxation's first steps, and DFT finished it. No distortion of lower symmetry was looked for, except any that an order of spins or orbitals brings, so the crystal may be unstable against one.", "The hull is built from a list of measured and predicted phases of these elements, in the same method. Most of those were relaxed by a learned potential and then loosely by DFT, which in a few left the potential's cell as it was.", "In our tests the cohesive energies of 22 transition metals missed by 0.4 eV per atom on average, and a compound carries its elements' errors in proportion.", "A label such as O1 counts that element's sites, in the structure's order.", "Our list of phases has no other structure of this formula, so none was compared.", "The gap in r²SCAN is typically 20 to 30% too narrow, by our tests."], "values": {"formation_energy_eV_per_atom": -2.073, "energy_above_hull_meV_per_atom": 86, "cohesive_energy_eV_per_atom": 5.73, "band_gap_eV": 1.66, "gap_is_direct": true, "least_direct_gap_eV": 1.66, "density_g_per_cm3": 2.95, "volume_Å3_per_atom": 10.59, "magnetic_order": "none", "dimensions_of_bonding": 3, "is_polar": false, "nearest_neighbours_Å": {"B–O": 1.38, "Cr–O": 1.65}, "neighbours": {"Cr": "4 O at 1.65 Å [CrO₄ tetrahedron]", "B": "4 O (1 at 1.38, 1 at 1.40 and 2 at 1.56 Å)", "O1": "2 B at 1.38 and 1.40 Å (132° apart)", "O2": "1 B at 1.56 Å and 1 Cr at 1.65 Å (B–O–Cr 131°)"}, "lowest_mixture_of_other_formulas": [{"formula": "B2O3", "space_group": "P3_121", "share_of_atoms": 0.556, "formation_energy_eV_per_atom": -2.544, "structure_is_from": "the Materials Project"}, {"formula": "Cr5O12", "space_group": "Pbcn", "share_of_atoms": 0.378, "formation_energy_eV_per_atom": -1.969, "structure_is_from": "the Materials Project"}, {"formula": "O2", "space_group": "C2/m", "share_of_atoms": 0.067, "formation_energy_eV_per_atom": -0.028, "structure_is_from": "the Materials Project"}], "energy_above_that_mixture_meV_per_atom": 86}, "structure": {"cell": {"a": 4.385, "b": 10.052, "c": 8.653}, "sites": [["Cr", "4a", 0, 0, 0.25], ["B", "8j", 0.1337, 0.1857, 0], ["O", "8j", 0.1833, 0.7979, 0], ["O", "16k", 0.2172, 0.0936, 0.139]], "relaxed_in": "r²SCAN", "before_relaxation": {"source": "a calculated one from the Alexandria database", "space_group": "Ibam", "cell": {"a": 4.486, "b": 10.234, "c": 8.764}, "sites": [["Cr", "4a", 0, 0, 0.25], ["B", "8j", 0.1387, 0.1861, 0], ["O", "8j", 0.172, 0.7938, 0], ["O", "16k", 0.2153, 0.0937, 0.1384]]}}, "notes_on_the_results": {"notes": ["Through its 4 O, Cr shares corners with 4 B. Through its 4 O, B shares corners with 2 Cr and 2 B (B–O–B 132°).", "The formation energy is relative to antiferromagnetic bcc Cr, α-rhombohedral B and O₂ molecules.", "No moments survive from a start with parallel spins.", "The band gap is direct, at the zone-boundary point k = (0, 1, 0). Here k is in the reciprocal axes of the conventional cell."]}, "run_times": {"relaxation_and_ground_state": ["The learned potential PET-OMat, first guess at the structure, which DFT may not use (18 atoms): 10 s on 4 vCPUs (AMD EPYC).", "r²SCAN single point, 2 runs (18 atoms): 12 s (45 k-points, spin-polarised) and 19 s (288 k-points) on 4 vCPUs (AMD EPYC).", "r²SCAN relaxation (18 atoms, 45 k-points, 6 steps): 16 s on 4 vCPUs (AMD EPYC).", "r²SCAN single point with band energies (18 atoms, 72 k-points, bands at 71 k-points): 6 s on 16 vCPUs (AMD EPYC).", "r²SCAN single point with band energies (18 atoms, 72 k-points, bands at 4 k-points): 13 s on 4 vCPUs (AMD EPYC).", "Together these used 6.3 vCPU-minutes."]}}